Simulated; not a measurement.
{"formula": "CoIrSi", "space_group": "P4/nmm", "property": "electric field gradients and quadrupole couplings", "method": {"name": "r²SCAN", "program": "dft", "known_error": "These runs use the DFT code's usual PAW data, as the ground state did."}, "notes": ["The gradients are for atoms at rest. Vzz is the tensor's principal value of largest size. A coupling is the size of eQVzz/h, for the isotope's tabulated quadrupole moment Q (Stone, IAEA, INDC(NDS)-0833, 2021).", "Spin–orbit coupling is left out, which can move the gradients at and beside Ir. In our tests it moved some heavy elements' by next to nothing, and Bi's in Bi₂Se₃ by over half.", "The gradients are those of the magnetic state, whose order, uneven filling of the orbitals or slight distortion can give a site a gradient or an asymmetry that the structure's symmetry forbids. Where it makes a site's atoms differ, the largest is given. An NQR line leaves out the hyperfine field of that order, which would split it.", "The remaining notes are on the crystal's structure and ground state.", "r²SCAN puts the magnetic metals Cr, Fe and Co too low in energy beside many of their compounds, so one that has been made can seem unstable, most of all where that element is among its competing phases.", "r²SCAN can give a metal moments that are too large, or that the real one lacks, and can choose the wrong order."], "caution": "Some of these results are doubtful; see the notes after them.", "values": {"sites": {"Co": {"Vzz_1e21_V_per_m2": 6.53, "asymmetry": 0.0, "isotope": "59Co", "quadrupole_coupling_size_MHz": 66.3, "highest_NQR_line_MHz": 14.2}, "Ir": {"Vzz_1e21_V_per_m2": -16.5, "asymmetry": 0.0, "Vzz_axis": "along c (towards a neighbouring Si)", "isotope": "191Ir", "quadrupole_coupling_size_MHz": 326, "highest_NQR_line_MHz": 163}, "Si": {"Vzz_1e21_V_per_m2": -2.2, "asymmetry": 0.0}}}, "structure": {"origin_choice": 2, "cell": {"a": 3.569, "c": 5.835}, "sites": [["Co", "2a", 0.75, 0.25, 0], ["Ir", "2c", 0.25, 0.25, 0.3458], ["Si", "2c", 0.25, 0.25, 0.7463]], "relaxed_in": "r²SCAN", "starting_structure": "a calculated one from the Alexandria database"}, "ground_state": {"method": "r²SCAN", "program": "dft", "energy_above_hull_meV_per_atom": 115, "magnetic_order": "ferromagnetic"}, "notes_on_the_results": {"notes": ["By Löwdin's projections in the DFT code, Ir's d orbitals hold 8.11 electrons, and dxy + dx²−y² − (dxz + dyz)/2 − dz² is +0.07, with z along the axis of Vzz. These counts move charge from anions to cations, so they compare only between sites with like neighbours, and to about 0.03 electron. A positive imbalance makes Vzz more positive, but uneven p orbitals, which aren't counted, often outweigh it.", "The gradient at Ir is less sure than the known error says.", "At Co and Si, a coarser mesh of k-points may change the gradient by up to a quarter, or by 0.04 × 10²¹ V/m² where it is small.", "The remaining notes are on the crystal's structure and ground state.", "Another structure of this formula, one built by analogy with a form of MnIrSi, in space group Pnma, lies 83 meV per atom below the crystal."]}, "run_times": {"this_property": ["r²SCAN single point with electric field gradients (6 atoms, 5,120 k-points, spin-polarised): 86 s on 4 vCPUs (Intel Xeon).", "r²SCAN single point with electric field gradients on a coarser k-mesh as a check (6 atoms, 2,592 k-points, spin-polarised): 84 s on 4 vCPUs (Intel Xeon).", "r²SCAN single point (6 atoms, 1,536 k-points, spin-polarised): 93 s on 4 vCPUs (Intel Xeon).", "Together these used 18 vCPU-minutes."]}}